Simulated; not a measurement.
{"formula": "AgBiW2O8", "space_group": "C2/m", "property": "refractive index and optical absorption", "method": {"name": "r²SCAN with spin–orbit coupling, by independent particles, with the shift that would give HSE06's gap without the coupling, and without excitons, local fields or phonons", "program": "dft", "known_error": "In our tests it missed 15 measured gaps of compounds of Tl, Pb or Bi by 0.4 eV on average, mostly too low, and eight refractive indices were 4% too high."}, "notes": ["Each transition is smeared by 0.1 eV, which limits how well an onset is placed.", "The onsets share the error of HSE06's gap. In our tests on 25 oxides of early transition metals to which it gave 2 to 4 eV, HSE06 missed the measured gap, mostly an edge of absorption, by 0.4 eV on average, and was usually too wide.", "The remaining notes are on the crystal's structure and ground state.", "r²SCAN puts Cu's and Ag's filled d levels too high, so such a compound's gap is typically 0.8 to 1.5 eV too narrow, and can close.", "With spin–orbit coupling a gap in r²SCAN is usually too narrow, so it needn't be nearer the real one than the gap without."], "structure": {"cell": {"a": 10.182, "b": 11.058, "c": 7.27, "beta": 128.22}, "sites": [["Ag", "4i", 0.1974, 0, 0.5128], ["Bi", "4g", 0, 0.2147, 0], ["W", "4h", 0, 0.3412, 0.5], ["W", "4i", 0.2837, 0, 0.0199], ["O", "4i", 0.0596, 0, 0.8401], ["O", "4i", 0.4798, 0, 0.66], ["O", "8j", 0.0547, 0.2437, 0.3631], ["O", "8j", 0.1733, 0.3752, 0.0956], ["O", "8j", 0.2231, 0.3789, 0.7644]], "relaxed_in": "r²SCAN", "starting_structure": "a calculated one from the Materials Project"}, "values": {"refractive_index_at_long_wavelengths": 2.29, "electronic_permittivity": 5.23, "refractive_index_at_589_nm": 2.38, "refractive_index_at_589_nm_by_polarisation": {"along b": 2.33, "at 25° from c": 2.34, "at 13° from a": 2.46}, "birefringence_at_long_wavelengths": 0.112, "birefringence_at_589_nm": 0.135, "abbe_number": 19, "onset_of_direct_absorption_at_1_per_μm_eV": 3.58, "onset_above_band_gap_eV": 0.16, "onset_of_direct_absorption_at_10_per_μm_eV": 4.24, "direct_absorption_at_589_nm_per_μm": 0, "efficiency_of_an_ideal_solar_cell_0.5_μm_thick_by_direct_absorption_percent": 0.9}, "ground_state": {"method": "r²SCAN", "program": "dft", "energy_above_hull_meV_per_atom": 0, "magnetic_order": "none"}, "notes_on_the_results": {"notes": ["Every transition is moved up by 1.06 eV, which without the coupling would make the least direct gap 3.99 eV, as in HSE06. The coupling narrows r²SCAN's least direct gap by 0.42 eV, to 2.52 eV, which the shift makes 3.58 eV. It narrows r²SCAN's band gap by 0.49 eV, and the same change turns the 3.91 eV in HSE06 into 3.42 eV.", "Some polarisation reaches 1 per μm at 3.58 eV, and at 3.68 eV all of them do, a spread of 0.11 eV.", "Up to 11 eV, the mean ε₂, smoothed, has a peak of 6.5 at 6.1 eV.", "Without the coupling, by the same functional and shift, absorption would reach 1 per μm at 4.03 eV, which is 0.12 eV above its band gap of 3.91 eV; the spread between polarisations would be 0.12 eV; the index at 589 nm would be 2.34; the Abbe number would be 22.1; a film's efficiency would be 0.0%."]}, "run_times": {"this_property": ["r²SCAN single point (24 atoms, 32 k-points): 11 s on 4 vCPUs (AMD EPYC).", "HSE06 single point with band energies (24 atoms, 32 k-points, bands at 4 k-points): 99 s on 16 vCPUs (AMD EPYC).", "r²SCAN+SOC single point with band energies (24 atoms, 32 k-points, with a search for the band edges): 7.3 min on 16 vCPUs (AMD EPYC).", "r²SCAN+SOC single point with independent-particle optics (24 atoms, 3×3×3 k-mesh, 6×6×6 k-mesh for the optics, 180 empty bands): 14 min on 16 vCPUs (AMD EPYC).", "r²SCAN single point with independent-particle optics (24 atoms, 3×3×3 k-mesh, 6×6×6 k-mesh for the optics, 90 empty bands): 44 s on 16 vCPUs (AMD EPYC).", "r²SCAN single point with independent-particle optics (24 atoms, 60 k-points, 90 empty bands): 12 min on 4 vCPUs (AMD EPYC).", "Together these used 7.1 vCPU-hours."]}}